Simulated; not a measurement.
{"formula": "Mo2Rh5Ir", "space_group": "Amm2", "property": "optical response and colour of a metal", "method": {"name": "r²SCAN", "program": "dft", "known_error": "In our tests on 21 metals, its reflectance near 633 nm missed the measured one by 4 percentage points in the median, but by 19 to 28 in copper, TiN and AuAl₂, and in an earlier test by 38 in VN."}, "notes": ["The spectrum is that of independent particles, without local fields or spin–orbit coupling. The free electrons' damping isn't calculated, but taken as 0.1 eV. The transitions between bands are smeared by 0.1 eV, and their lifetimes, which would smooth peaks and dips, are left out.", "A reflectance is a flat surface's at normal incidence, and the colour is that of its mirror reflection in daylight. They and ε are means over polarisations. The film is free-standing and has that mean ε, and the sunlight is AM1.5G. The sphere is far smaller than the wavelength, and a value for a range is a mean over photon energy.", "The lowest plasmon is taken as the first energy at which ε₁ rises through zero with an ε₂ under 2, or under 5 if that zero is sharp. The strongest peak of energy loss can lie far higher. Over 8 eV ε₁ often grazes zero, so the plasmon can be many eV wide, and another zero could have counted. Its energy hasn't been tested against measurement."], "values": {"unscreened_plasma_energy_of_free_electrons_eV": 4.82, "least_unscreened_plasma_energy_over_polarisations_eV": 4.7, "polarisation_of_plasmon_and_onset": "none, as they are those of the mean ε", "lowest_plasmon_eV": 10.13, "interband_onset_eV": null, "reflectance_percent": {"450 nm": 72, "550 nm": 67, "633 nm": 67, "650 nm": 66}, "permittivity_at_633_nm": {"ε1": 8.0, "ε2": 56}, "interband_ε2": {"0.5 eV": 73, "0.75 eV": 62, "1 eV": 47, "1.25 eV": 45, "1.5 eV": 52, "2 eV": 55, "3 eV": 37, "5 eV": 8.8}, "colour_CIELAB": {"L*": 86, "a*": 1, "b*": -3, "C*": 3}, "sunlight_absorbed_by_an_opaque_piece_percent": 33, "daylight_through_a_10_nm_film_percent": 7, "width_of_hyperbolic_range_eV": 0.0, "absorption_of_a_small_sphere_in_water_um2_per_um3": {"400 to 700 nm": 5.3, "700 to 1350 nm": 2.5}, "mean_interband_ε2_from_800_to_2500_nm": 53}, "structure": {"cell": {"a": 4.346, "b": 5.46, "c": 9.482}, "sites": [["Mo", "2a", 0, 0, 0], ["Mo", "2b", 0.5, 0, 0.3351], ["Rh", "2a", 0, 0, 0.4996], ["Rh", "4d", 0, 0.2498, 0.2498], ["Rh", "4e", 0.5, 0.2497, 0.0845], ["Ir", "2b", 0.5, 0, 0.8334]], "relaxed_in": "r²SCAN", "starting_structure": "a calculated one from the Open Quantum Materials Database"}, "ground_state": {"method": "r²SCAN", "program": "dft", "energy_above_hull_meV_per_atom": 0, "magnetic_order": "none"}, "notes_on_the_results": {"notes": ["The free electrons' plasma energy is 4.82 eV (4.7 along a, 5.0 along b and 4.7 along c). The mean ε₁ first rises through zero at 0.92 eV, but with an ε₂ of 55 that is too damped to count as a plasmon. The lowest zero that is sharp, or has little loss, is the plasmon at 10.13 eV.", "Up to 8 eV, the mean ε₂ of the transitions between bands has a local peak of 56 at 1.9 eV. It is already over 1 at 0.3 eV, the lowest energy that is looked at, so no onset is given. A clear window, in which it stays under 1 just above the plasmon, is looked for only where the plasmon lies under 5 eV.", "At 633 nm, depending on the polarisation, it reflects 72% along a, 64% along b and 64% along c, a contrast of 8 points.", "The absorption of a small sphere of it in water has no strong, clear peak between 0.5 and 5 eV, but rises to 39 μm² per μm³ by 5 eV. The sphere's plasmon needs ε₁ near −3.5 and a small ε₂.", "From 1.99 eV to 2.64 eV, ε₁ is negative for one polarisation and positive for another, and that is the widest of several such stretches. But to count as hyperbolic it has to be larger in size than ε₂ in both, and no such range is 0.05 eV wide. Within that stretch it comes nearest at 2.28 eV, where ε is −14 + 55i along a, 6.5 + 46i along b and 8.4 + 46i along c."]}, "run_times": {"this_property": ["r²SCAN single point with independent-particle optics (8 atoms, 576 k-points, 288-point k-mesh for the optics, 143 bands, k·p interpolation between the k-points): 1.9 min on 4 vCPUs (AMD EPYC)."]}}